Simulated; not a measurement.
{"formula": "Nd3S2Br5", "space_group": "Pnma", "property": "large polarons", "method": {"name": "r²SCAN+rVV10, by Fröhlich's model and Feynman's solution of it, from the band masses, the Born charges and the vibrations at Γ, with the response to a field in r²SCAN", "program": "our DFT code", "known_error": "In our tests on six simple semiconductors and halides, the electrons' coupling lay within 20% of the value that follows from measurements in five (listed by Devreese, arXiv:cond-mat/0004497) and was half of it in CuCl (whose measured phonon we took from memory), and holes, edges of d or f bands and compounds of Pb, Bi or Po weren't tested; none of those tests used our PAW files with 4f in the core."}, "notes": ["Spin–orbit coupling is left out. Where an edge is made of the levels of Br, other than s levels, it can change that carrier's mass severalfold, and the other values change with the mass.", "With 4f held in the core, the band edges are those of the other electrons, and the real crystal may have a 4f level between them.", "Masses are in electron masses, at the polar phonons' energy from each band edge, and α is the Fröhlich coupling. The model leaves out short-range forces, which can trap a carrier whatever its α.", "Here k is in the reciprocal vectors of the cell that is given.", "The remaining notes are on the crystal's structure and ground state.", "Nd is calculated as trivalent, with its 4f electrons held in the core, so their moment and levels are left out. Its PAW file is pslibrary's, regenerated with an added f projector that was set by agreement with VASP.", "The gap in r²SCAN+rVV10 is usually too narrow, but the 4f levels that are left out, above all Pr's and Tb's, can really lie inside a wide gap, and make the real one narrower still."], "caution": "Some of these results are doubtful; see the notes after them.", "structure": {"cell": {"a": 7.217, "b": 22.469, "c": 6.832}, "sites": [["Nd", "4c", 0.046, 0.25, 0.0556], ["Nd", "8d", 0.1202, 0.1028, 0.4457], ["S", "8d", 0.1667, 0.6741, 0.694], ["Br", "4c", 0.1685, 0.25, 0.6332], ["Br", "8d", 0.0191, 0.6192, 0.1482], ["Br", "8d", 0.182, 0.5197, 0.6641]], "relaxed_in": "r²SCAN+rVV10", "starting_structure": "a calculated one from the Materials Project"}, "values": {"electron_frohlich_coupling": null, "electron_polaron_binding_meV": null, "electron_polaron_mass_m_e": null, "hole_frohlich_coupling": 4.87, "hole_polaron_binding_meV": 118, "hole_polaron_mass_m_e": null, "mean_longitudinal_polar_phonon_meV": 22}, "ground_state": {"method": "r²SCAN+rVV10", "program": "our DFT code", "energy_above_hull_meV_per_atom": 0, "magnetic_order_without_4f_moments": "none"}, "notes_on_the_results": {"notes": ["ε∞ is 4.95 and ε₀ is 13.3, and 1/ε∞ − 1/ε₀, as a mean over directions, is 0.125. The longitudinal polar modes that screen most lie between 6 and 38 meV. One mean stands for them only roughly.", "Electrons, at a point near k = (0.25, 0, 0): the conductivity mass is 1.3, and α uses ⟨√m⟩² = 1.5. Summed over the polar modes, α is 3.93, and with a mean phonon of 22 meV the length √(ħ/2mω) is 10.6 Å. The polaron is bound by 92.8 meV, and its mass is 4.8. With the band's anisotropy, the coupling is taken to add to the polaron's mass as α = 4.83 would in a round band. By direction and band, the masses run from about 0.72 to 3.2 or more, so one mass stands for them only roughly. None of these numbers for the electrons counts as a value, since in r²SCAN+rVV10 another valley at the zone-boundary point k = (0, 0, 0.5), or a flat stretch of the band, lies within 0.05 eV of their edge, and the model leaves that out.", "Holes, at a point near k = (0, 0, 0.3): the conductivity mass is 1.8, and α uses ⟨√m⟩² = 2.4. Summed over the polar modes, α is 4.87, and with a mean phonon of 23 meV the length √(ħ/2mω) is 8.4 Å. The polaron is bound by 118 meV, and its mass is 26. With the band's anisotropy, the coupling is taken to add to the polaron's mass as α = 6.97 would in a round band. By direction and band, the masses run from about 0.80 to 7.4 or more, so one mass stands for them only roughly. The polaron's mass counts as no value, since at so strong a coupling it rises steeply with any error in α, and the carrier may trap itself.", "The lowest vibration at Γ, at 13 cm⁻¹, is too near zero to tell whether the crystal would distort."]}, "run_times": {"this_property": ["Our DFT code, r²SCAN+rVV10 finite-difference Γ-point phonons with their ground state (40 atoms, 12 k-points): 53 min on 16 vCPUs (Intel Xeon).", "Our DFT code, r²SCAN DFPT permittivity and Born charges with their ground state (40 atoms, 12 k-points, 72-point k-mesh for the field's response in a reduced basis): 7.9 min on 16 vCPUs (Intel Xeon).", "Our DFT code, r²SCAN+rVV10 single point with band energies, 4 runs (40 atoms, 12 k-points): from 25 s (bands at 23 k-points) to 46 s (bands at 105 k-points) on 16 vCPUs, summing to 2.3 min.", "Together these used 17 vCPU-hours."]}}